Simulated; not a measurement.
{"formula": "AgNi(SO4)2", "space_group": "P-1", "property": "surface energy and band edges", "of": {"face": "(1 0 -2)", "termination": "O, with O at 0.87 Å beneath it as cut"}, "method": {"name": "r²SCAN on a slab, with HSE06 for the band edges that are marked so", "program": "dft", "known_error": "Magnets with a gap are untested, and on ten faces of other crystals ionisation energies were on average 0.8 eV too low in r²SCAN and 0.4 eV off in HSE06, and up to 1.7 and 1.1 too low."}, "notes": ["The slab was started in the crystal's magnetic order, and no other was tried at the face.", "The moments are sizes, for each element's outermost atoms, however deep those lie. Each is within a sphere whose radius is about 0.4 of its atom's shortest bond, so a change in that bond at the face changes the value by that alone.", "The cut isn't flat, but goes round some atoms.", "The slab's atoms weren't shaken in DFT, so any distortion that orders the orbitals at the face may have been missed. In our tests with a U on six faces whose ions have a choice of orbitals, shaking lowered two surface energies, by 12 and 23%.", "The slab is bare and stoichiometric. A learned potential (PET-OMat) chose its cut and starting positions, from which r²SCAN relaxed it, with its middle held. A reconstruction may have been missed.", "The remaining notes are on the crystal's structure and ground state.", "r²SCAN can choose the wrong magnetic order, or give one to a crystal that really has none."], "caution": "Some of these results are doubtful; see the notes after them.", "structure": {"cell": {"a": 4.701, "b": 4.874, "c": 6.946, "alpha": 94.21, "beta": 90.01, "gamma": 114.24}, "sites": [["Ag", "1a", 0, 0, 0], ["Ni", "1b", 0, 0, 0.5], ["S", "2i", 0.3617, 0.6647, 0.7241], ["O", "2i", 0.2405, 0.7631, 0.5628], ["O", "2i", 0.2546, 0.7294, 0.9145], ["O", "2i", 0.2832, 0.3379, 0.6975], ["O", "2i", 0.2841, 0.1673, 0.2705]], "relaxed_in": "r²SCAN", "starting_structure": "a calculated one, made by putting other elements into a structure from the Materials Project or the Crystallography Open Database and relaxing it with the learned potential PET-OMat", "slab": {"atoms": 72, "thickness_A": 16.4, "surface_cell": {"a": 4.87, "b": 10.85, "gamma": 92.7}}}, "values": {"surface_energy_J_per_m2": 0.41, "ionisation_energy_eV": 7.64, "electron_affinity_eV": 7.51, "ionisation_energy_hse06_eV": 8.67, "electron_affinity_hse06_eV": 7.22, "gap_at_face_eV": 0.14, "tensile_surface_stress_averaged_over_directions_N_per_m": 1.1, "outer_atoms_move_out_from_slab_middle_A": {"O": -0.06}, "moment_within_spheres_of_topmost_atoms_μB": {"Ni": 1.63, "Ag": 0.31}, "their_moment_within_spheres_in_the_crystal_μB": {"Ni": 1.64, "Ag": 0.46}}, "ground_state": {"method": "r²SCAN", "program": "dft", "energy_above_hull_meV_per_atom": 0, "magnetic_order": "ferrimagnetic", "kind_of_order_is_decided_in_this_method": false}, "notes_on_the_results": {"notes": ["The cut breaks 3.8 Ag–O (2.17 Å) and 3.8 Ni–O (2.07 Å) bonds per nm², besides 3.8 Ag–O (2.76 Å) contacts, for the two new faces together.", "In r²SCAN+U (U = 2.4 eV on Ni) the crystal has a gap of 0.16 eV. Here it's relaxed and cut without the U, which our slabs keep only for closed shells, or for magnets with a clear gap. The slab's d or f electrons may still have settled in other orbitals than the crystal's, which isn't checked directly.", "The remaining notes are on the crystal's structure and ground state.", "The crystal's relaxation began in space group C2/m with 12 atoms in the primitive cell, and didn't keep that symmetry.", "The magnetic order is undecided, since an order that lay near or below parallel spins in rougher runs has no final run on this structure.", "Without a U, the gap in r²SCAN of a compound with moments on an open d shell can be several times too narrow."]}, "run_times": {"this_property": ["The learned potential PET-OMat, first guess at the structure, which DFT may not use (24 atoms): 20 s on 4 vCPUs (AMD EPYC).", "The learned potential PET-OMat, screening and relaxations of candidate slabs, 3 runs (at most 96 atoms): from 2.6 min (1 face) to 11 min (12 faces) on 16 vCPUs (AMD EPYC), summing to 19 min.", "r²SCAN relaxation in a fixed cell, 8 runs (spin-polarised, cell with vacuum): from 2.0 min (48 atoms, 15 k-points, 5 steps) to 8.3 min (144 atoms, 16 k-points, 8 steps) on 16 vCPUs, summing to 38 min.", "r²SCAN single point, 12 runs (spin-polarised): from 28 s (24 atoms, 126 k-points) to 6.7 min (120 atoms, 48 k-points, cell with vacuum) on 16 vCPUs, summing to 36 min.", "r²SCAN single point with band energies, 4 runs (spin-polarised): from 22 s (12 atoms, 144 k-points, bands at 1 k-point) to 11 min (144 atoms, 36 k-points, bands at 14 k-points, cell with vacuum) on 16 vCPUs (Intel Xeon), summing to 26 min.", "r²SCAN single point with band energies (12 atoms, 60 k-points, bands at 1 k-point, spin-polarised): 15 s on 4 vCPUs (Intel Xeon).", "HSE06 single point with band energies (12 atoms, 60 k-points, bands at 5 k-points, spin-polarised): 58 s on 16 vCPUs (Intel Xeon).", "HSE06 single point, 3 runs (spin-polarised, cell with vacuum): from 5.0 min (48 atoms, 8 k-points) to 41 min (96 atoms, 9 k-points) on 16 vCPUs (Intel Xeon), summing to 56 min.", "Together these used 47 vCPU-hours.", "These runs were for 3 cuts of its faces together."]}}